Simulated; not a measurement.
{"material": "amorphous Sb₃₄Ge₂₈Te₃₈", "family": "selector and phase-change alloys", "design": {"base": "Sb", "second": "Te", "second_percent": 38, "third": "Ge", "third_percent": 28, "fourth": null, "fourth_percent": 0}, "nominal_atomic_percent": {"Ge": 28.0, "Sb": 34.0, "Te": 38.0}, "method": "One cell of this glass, which learned potentials quenched from the melt and DFT then relaxed. One cell's values scatter about the glass's. The melts were cooled under a load, which was chosen to bring six trial glasses near their measured densities. So fast a quench leaves more disorder than a real glass has, and the composition may really crystallise or unmix. VASP then calculated the cells in r²SCAN+rVV10 at one k-point, without spin. A cell counts as relaxed if no force is over 0.15 eV/Å. A learned potential proposes how the ions follow a strain or a field, and directions in which it slides are pinned. That can leave one cell's modulus a fifth too high. The moduli are Voigt's averages, an upper bound. Neighbours are counted within 0.4 Å of the sum of their covalent radii but not across four-membered rings, and their means are over the atoms. The mean bond length averages each kind of bond's median. The formation energy is from the elements' crystals and molecules, whose runs had their own cutoff and k-meshes, with no correction. The electrons' responses are plain r²SCAN's. The spectrum is of independent electrons on a finer mesh, with the empty bands raised by HSE06's shift. Tauc's line is fitted where α is 100,000 to 400,000 per cm. The index is at 1550 nm, from that spectrum alone. The index leaves out the defects' absorption, below the Tauc gap or under 0.25 eV in r²SCAN. A nearly gapless cell's index can be a fifth from the others'.", "check_against_measurements": {"summary": "Against measurements on chalcogenide films and glasses, this method's mean error, and its root-mean-square error in a change, were: density 3% low and 4% (32 cases, and 1 with no value); Young's modulus 14% low and 20% (32 cases); index 7% high and 11% (18 cases); dielectric constant κ 4% high and 24% (8 cases, and 2 with no value); Tauc gap 22% low and 29% (27 cases). Over amorphous materials of all sorts, they were 1% high and 2% for 50 bond lengths, and 1% high and 13% for 53 coordination numbers. Between like materials the Tauc gap did no better than predicting no change. There were too few cases to judge dielectric constant κ. No formation energy or thermal conductivity was compared.", "properties": {"density": {"bar": "met", "least_change_taken_as_resolved": "10%"}, "Young's modulus": {"bar": "missed, with an error in a change of 20%, against a bar of 13% and 44% for predicting no change", "least_change_taken_as_resolved": "22%"}, "refractive index": {"bar": "missed, with an error in a change of 11%, against a bar of 3.5% and 22% for predicting no change", "least_change_taken_as_resolved": "13%"}, "mean bond length": {"bar": "missed, with an error in a change of 2.7% among films, against a bar of 2% and 22% for predicting no change", "least_change_taken_as_resolved": "4%"}, "mean coordination number": {"bar": "missed, with an error in a change of 13% (15% among films), against a bar of 10% and 69% for predicting no change", "least_change_taken_as_resolved": "17%"}}, "failed": {"Tauc gap, between like materials": "an error in a change of 29%, against a bar of 9% and 24% for predicting no change"}}, "atoms_in_the_cell": {"Ge": 28, "Sb": 34, "Te": 38}, "density_g_per_cm3": 5.687, "youngs_modulus_gpa": 26.583, "mean_coordination": 3.04, "mean_bond_length_angstrom": 2.777, "formation_energy_ev_per_atom": 0.081, "bulk_modulus_gpa": 23.215, "shear_modulus_gpa": 10.153, "failures": [], "structure_from_the_learned_potential": {"cubic_cell_side_angstrom": 14.584, "positions_angstrom": {"Ge": [[6.508, 12.611, 7.089], [4.051, 7.081, 6.189], [14.576, 1.372, 0.401], [11.358, 2.138, 12.6], [3.037, 4.54, 14.434], [11.397, 10.282, 5.651], [11.258, 9.425, 9.745], [0.091, 7.064, 14.092], [8.923, 13.841, 14.499], [9.11, 10.264, 1.819], [8.285, 3.757, 9.134], [3.244, 10.972, 5.224], [7.671, 12.845, 12.66], [7.126, 11.779, 4.763], [7.892, 0.139, 7.166], [12.352, 7.71, 13.778], [12.223, 14.395, 12.47], [5.312, 10.173, 1.635], [13.774, 9.719, 4.639], [12.328, 10.124, 13.431], [8.08, 1.559, 0.23], [11.397, 6.076, 12.213], [11.372, 13.456, 0.055], [2.313, 3.087, 5.882], [12.357, 5.053, 8.276], [10.88, 13.185, 10.786], [7.201, 7.111, 3.855], [10.853, 10.891, 11.644]], "Sb": [[10.975, 1.504, 5.075], [5.123, 12.889, 13.396], [6.595, 7.956, 9.487], [14.428, 4.397, 14.119], [9.779, 5.212, 7.34], [1.446, 8.065, 12.024], [13.735, 13.48, 4.189], [3.699, 6.187, 12.285], [0.336, 10.703, 13.203], [10.412, 3.009, 0.367], [3.898, 13.171, 6.782], [10.881, 4.4, 4.756], [0.391, 0.629, 6.865], [13.719, 9.074, 8.729], [1.618, 5.136, 2.624], [0.429, 6.025, 5.233], [8.325, 13.87, 10.312], [1.084, 7.922, 1.83], [12.595, 4.6, 1.785], [5.904, 8.242, 12.289], [3.893, 11.574, 9.759], [0.287, 14.477, 11.832], [3.683, 0.657, 0.924], [7.332, 3.611, 5.612], [4.48, 5.923, 3.111], [6.783, 5.31, 10.738], [9.186, 2.011, 11.014], [11.898, 13.241, 8.332], [10.833, 6.845, 1.202], [3.945, 10.368, 12.41], [12.982, 3.991, 11.58], [11.655, 11.024, 1.243], [6.082, 2.078, 1.981], [10.341, 1.028, 7.893]], "Te": [[9.914, 10.76, 7.942], [4.211, 4.394, 10.158], [7.397, 8.438, 1.054], [3.949, 8.36, 8.613], [7.794, 12.571, 1.898], [6.628, 6.341, 6.57], [4.66, 3.298, 4.56], [14.31, 6.761, 10.193], [13.59, 3.692, 6.191], [6.41, 2.105, 8.195], [2.713, 12.24, 2.977], [13.491, 1.032, 9.194], [12.433, 7.396, 6.858], [12.982, 7.577, 3.208], [1.555, 8.954, 5.701], [0.244, 11.865, 10.634], [1.554, 1.741, 2.56], [5.64, 4.619, 0.741], [3.887, 7.96, 0.82], [0.05, 11.241, 2.553], [2.303, 5.327, 7.355], [5.445, 9.649, 4.388], [10.052, 7.117, 10.205], [11.066, 12.693, 4.551], [4.115, 14.114, 11.059], [0.401, 12.36, 6.589], [6.86, 2.221, 12.631], [9.253, 9.277, 4.306], [8.521, 10.363, 12.688], [5.113, 13.81, 4.25], [8.208, 0.811, 4.564], [9.258, 5.343, 13.635], [3.127, 2.186, 13.218], [2.867, 1.411, 7.981], [6.724, 11.312, 9.346], [0.948, 13.384, 14.429], [8.46, 4.716, 3.101], [12.193, 0.692, 1.755]]}}, "structure_relaxed_by_dft": {"cubic_cell_side_angstrom": 14.764, "positions_angstrom": {"Ge": [[6.651, 12.682, 7.112], [4.103, 7.169, 6.323], [14.64, 1.349, 0.383], [11.4, 2.22, 12.827], [3.022, 4.59, 14.626], [11.515, 10.435, 5.805], [11.412, 9.547, 9.913], [0.185, 7.144, 14.227], [8.978, 14.078, 14.736], [9.314, 10.458, 1.955], [8.394, 3.72, 9.264], [3.311, 11.089, 5.114], [7.844, 13.039, 12.823], [7.291, 11.826, 4.76], [7.993, 0.108, 7.16], [12.604, 7.845, 13.974], [12.322, 14.653, 12.67], [5.507, 10.208, 1.654], [14.039, 10.035, 4.789], [12.501, 10.274, 13.606], [8.077, 1.649, 0.176], [11.539, 6.226, 12.43], [11.436, 13.705, 0.079], [2.321, 3.075, 6.05], [12.439, 5.168, 8.459], [11.061, 13.378, 10.955], [7.265, 7.127, 3.894], [11.025, 11.05, 11.8]], "Sb": [[11.049, 1.605, 5.184], [5.234, 13.049, 13.449], [6.696, 7.969, 9.673], [14.59, 4.448, 14.224], [9.85, 5.375, 7.574], [1.524, 8.132, 12.079], [13.964, 13.675, 4.185], [3.78, 6.275, 12.473], [0.351, 10.883, 13.314], [10.475, 3.098, 0.465], [4.063, 13.261, 6.673], [10.888, 4.513, 4.967], [0.488, 0.619, 6.924], [13.847, 9.095, 8.857], [1.598, 5.189, 2.788], [0.359, 6.101, 5.368], [8.533, 14.065, 10.462], [1.122, 7.941, 1.887], [12.893, 4.681, 1.756], [6.0, 8.367, 12.438], [3.968, 11.645, 9.825], [0.215, 14.684, 11.912], [3.611, 0.649, 0.752], [7.282, 3.63, 5.655], [4.523, 5.919, 3.205], [6.87, 5.294, 10.931], [9.158, 1.998, 11.279], [11.996, 13.443, 8.445], [11.177, 6.989, 1.303], [4.038, 10.528, 12.491], [13.012, 4.088, 11.741], [11.86, 11.288, 1.225], [6.008, 1.998, 1.926], [10.402, 1.061, 7.971]], "Te": [[10.005, 10.851, 8.118], [4.25, 4.487, 10.312], [7.642, 8.607, 1.097], [4.059, 8.37, 8.788], [7.906, 12.75, 1.955], [6.701, 6.348, 6.594], [4.63, 3.197, 4.62], [14.495, 6.778, 10.305], [13.636, 3.785, 6.344], [6.504, 2.11, 8.277], [2.787, 12.437, 2.892], [13.632, 1.043, 9.202], [12.407, 7.516, 7.019], [13.217, 7.802, 3.341], [1.711, 8.957, 5.445], [0.184, 12.076, 10.738], [1.501, 1.658, 2.467], [5.626, 4.59, 0.841], [4.033, 7.983, 0.949], [0.108, 11.428, 2.529], [2.297, 5.37, 7.423], [5.534, 9.761, 4.464], [10.139, 7.297, 10.454], [11.275, 12.898, 4.638], [4.258, 14.247, 11.1], [0.351, 12.525, 6.604], [6.761, 2.172, 12.73], [9.403, 9.371, 4.41], [8.633, 10.547, 12.776], [5.298, 13.874, 4.192], [8.333, 0.858, 4.592], [9.433, 5.443, 13.881], [3.2, 2.293, 13.277], [2.914, 1.369, 8.118], [6.755, 11.4, 9.372], [0.877, 13.514, 14.475], [8.533, 4.776, 3.18], [12.384, 0.68, 1.824]]}}, "run_times": ["melt and quench on a learned NEP in LAMMPS, and an anneal on PET-MAD-S 1.6, 6 runs (100 atoms): 755 to 1,172 s each on 4 vCPUs (AMD EPYC, Intel Xeon).", "r²SCAN+rVV10 relaxation in VASP, 6 runs (100 atoms): 579 to 1,487 s each on 16 vCPUs (AMD EPYC, Intel Xeon).", "r²SCAN response to a field in VASP, 2 runs (100 atoms): 2,392 to 7,117 s each on 16 vCPUs (AMD EPYC).", "r²SCAN+rVV10 force constants in VASP, 2 runs (100 atoms): 467 to 962 s each on 16 vCPUs (AMD EPYC).", "r²SCAN+rVV10 elastic constants in VASP, 6 runs (100 atoms): 964 to 1,705 s each on 16 vCPUs (AMD EPYC, Intel Xeon).", "HSE06 levels in VASP, 4 runs (100 atoms): 145 to 224 s each on 16 vCPUs (AMD EPYC).", "r²SCAN optical spectrum in VASP, 4 runs (100 atoms): 332 to 725 s each on 16 vCPUs (AMD EPYC, Intel Xeon).", "r²SCAN response to a field in VASP, with no result, 2 runs: 81 to 88 s each on 16 vCPUs (AMD EPYC)."]}